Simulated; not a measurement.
{"formula": "SrIn2F6", "space_group": "C2/c", "property": "refractive index and optical absorption", "method": {"name": "r²SCAN by independent particles, moved to HSE06's gap, without excitons, local fields, phonons or spin–orbit coupling", "program": "dft", "known_error": "In our tests on 54 crystals with direct gaps over 1.2 eV, it missed the refractive index measured below the gap by 3% on average, while Abbe numbers were about a quarter too high, and absorption near the edge was often only half the measured."}, "notes": ["The onsets share the error of HSE06's gap. In our tests on 31 oxides and halides of Zn, Cd, Ga, In, Ge, Sn or Sb, HSE06's gap was nearly always narrower than the measured one, by 0.55 eV on average.", "Coordinates of k are in the reciprocal axes of the conventional cell.", "The remaining notes are on the crystal's structure and ground state.", "The gap of a halide in r²SCAN is typically 25 to 35% too narrow, by our tests."], "structure": {"cell": {"a": 9.322, "b": 11.193, "c": 7.443, "beta": 109.47}, "sites": [["Sr", "4e", 0, 0.0627, 0.25], ["In", "8f", 0.1557, 0.4047, 0.3072], ["F", "8f", 0.1081, 0.0881, 0.595], ["F", "8f", 0.1841, 0.2214, 0.2917], ["F", "8f", 0.2118, 0.4879, 0.0733]], "relaxed_in": "r²SCAN", "starting_structure": "a calculated one from the Alexandria database"}, "values": {"refractive_index_at_long_wavelengths": 1.56, "electronic_permittivity": 2.42, "refractive_index_at_589_nm": 1.59, "refractive_index_at_589_nm_by_polarisation": {"along b": 1.54, "along c": 1.54, "perpendicular to the bc plane": 1.68}, "birefringence_at_long_wavelengths": 0.109, "birefringence_at_589_nm": 0.14, "abbe_number": 22, "onset_of_direct_absorption_at_1_per_μm_eV": 4.04, "onset_above_band_gap_eV": 0.19, "onset_of_direct_absorption_at_10_per_μm_eV": 4.51, "direct_absorption_at_589_nm_per_μm": 0, "efficiency_of_an_ideal_solar_cell_0.5_μm_thick_by_direct_absorption_percent": 0.0}, "ground_state": {"method": "r²SCAN", "program": "dft", "energy_above_hull_meV_per_atom": 91, "magnetic_order": "none"}, "notes_on_the_results": {"notes": ["Every transition is moved up by 0.68 eV, which makes the least direct gap 3.90 eV, as in HSE06. The band gap in HSE06 is 3.85 eV, and without phonons nothing is absorbed between the two.", "The transition across r²SCAN's least direct gap, at a point near k = (0.62, 0.03, −0.02), is weak: its Kane energy 2|p|²/m is 0.09 eV, as a mean over polarisations. The first transition at that point whose mean Kane energy is 1 eV or more lies 0.62 eV higher.", "Some polarisation reaches 1 per μm at 3.91 eV, and at 5.31 eV all of them do, a spread of 1.40 eV. The first polarisation lies along b and the last at 3° from c, 90° apart. In between, the strongest absorption falls back to 1.3 per μm, at 4.02 eV.", "Up to 11 eV, the mean ε₂, smoothed by 0.1 eV, has 5 peaks, of which the lowest in energy and the most prominent are 1.7 at 4.7 eV, 2.4 at 5.9 eV, 1.8 at 6.4 eV and 1.2 at 9.0 eV."]}, "run_times": {"this_property": ["HSE06 single point with band energies (18 atoms, 18 k-points, bands at 6 k-points): 24 s on 16 vCPUs (AMD EPYC).", "r²SCAN single point with independent-particle optics (18 atoms, 45 k-points, 159 bands, k·p interpolation between the k-points): 65 s on 4 vCPUs (AMD EPYC).", "r²SCAN single point with independent-particle optics (18 atoms, 45 k-points, 1 k-point for the optics, 43 empty bands): 29 s on 4 vCPUs (AMD EPYC).", "Together these used 13 vCPU-minutes."]}}